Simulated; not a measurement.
{"property": "migration barrier of a dopant or an impurity", "host": "Ni", "host_structure": "fcc", "guest": "Nb", "defect": "Nb on a site of Ni, paired with a vacancy of Ni", "definition": "The highest point of the lowest path that was found on which the guest can travel without end in at least one direction, counted from the defect's lowest form (a form is a relaxed local minimum). As for diffusion in equilibrium, the path needn't pass through that form, though a guest that starts there has to get out of it first. Only paths on which the vacancy stays within 3.5 Å of the guest's site count, so the path has any way that the vacancy needs round the guest as well as their exchange. It leaves out the energy to form the vacancy.", "method": "Plane-wave PAW DFT in our DFT code, on the host's r²SCAN lattice, with the supercell fixed and all atoms free. Forms were relaxed from many starts and joined by climbing-image elastic bands, in r²SCAN at 420 eV, in 108 sites with 2×2×2 k-points. In all it took 13 relaxations and 8 bands in r²SCAN. r²SCAN's barrier is from single points on the deciding structures, at 520 eV with 5×5×5 k-points. The moments were free, from one start in which none was reversed. There is no zero-point, thermal, spin–orbit or added dispersion term.", "known_errors": "r²SCAN missed 10 measured activation energies of solutes in Cu and Al by 0.23 eV on average (at worst 0.56 too low). No other host was checked. The search can miss a lower form or path. A second one, with other random starts and twice the effort, moved 3 of 97 barriers by over 0.1 eV. VASP, on the same structures, came within 0.02 eV of 18 r²SCAN barriers of closed-shell defects in hosts with a gap, on average, and 0.11 at worst.", "migration_barrier_eV": {"r2SCAN": 1.2}, "r2SCAN_barrier_is_for_travel": "in all three dimensions", "highest_hop_in_which_the_guest_moves": {"top_over_the_lowest_form_eV": {"r2SCAN": 0.65}, "top_over_its_own_lower_end_in_r2SCAN_as_relaxed_eV": 0.64}, "diffusion_by_thermal_vacancies": {"about": "The activation energy is the formation energy, less the binding (positive if they attract), plus the migration barrier, all in r²SCAN.", "r2SCAN_vacancy_formation_eV": 1.52, "r2SCAN_binding_of_the_lowest_pair_eV": 0.19, "r2SCAN_activation_energy_eV": 2.53}, "directions": {"about": "These are r²SCAN's as relaxed, and those by extent count from form A. Directions and planes are in the conventional cell, and stand for their equivalents, which together may span more dimensions than one path does. All but the lowest had a lighter search, and so are upper bounds.", "r2SCAN_barriers_by_extent_of_travel_eV": {"in all three dimensions": 1.19}}, "path": {"about": "Structures and energies here are r²SCAN's as relaxed, before the final single points, and energies count from form A. A letter stands for all of a form's copies by symmetry, and a hop may be taken either way. Up to five of the lowest forms are listed, with those on the path. Other atoms than those named may lie well off their sites.", "forms": {"A": {"r2SCAN_energy_eV": 0.0, "is": "Nb on a site of Ni, with a site of Ni empty 2.5 Å from its own. Nearest to the guest are 11 Ni at 2.44 to 2.64 Å."}, "B": {"r2SCAN_energy_eV": 0.22, "is": "Nb on a site of Ni, with a site of Ni empty 3.5 Å from its own. Nearest to the guest are 12 Ni at 2.51 to 2.52 Å."}}, "hops": [{"hop": 1, "between": ["A", "B"], "largest_moves": "Ni by 2.4 Å", "r2SCAN_energies_along_it_eV": [0.0, 0.27, 0.92, 1.19, 0.93, 0.44, 0.22], "is_the_highest": true}, {"hop": 2, "between": ["A", "A"], "largest_moves": "Nb by 2.1 Å", "r2SCAN_energies_along_it_eV": [0.0, 0.33, 0.64, 0.5, 0.22, 0.0]}], "a_sequence_of_hops_that_repeats": [1, 1, 2], "at_the_highest_saddle": "Nearest to the guest are 12 Ni at 2.45 to 2.62 Å."}, "r2SCAN_as_relaxed_by_sites_in_the_supercell_eV": {"108": 1.19}, "structures": {"about": "The cells are the host's r²SCAN ones. The atoms are those within 4.5 Å of the guest, in Å from it, as r²SCAN relaxed them. The saddle needn't lie beside the lowest form.", "space_group": "Fm-3m (225)", "conventional_cell_ang": [[3.478, 0.0, 0.0], [0.0, 3.478, 0.0], [0.0, 0.0, 3.478]], "supercell_ang": [[0.0, -10.433, 0.0], [-10.433, 0.0, 0.0], [0.0, 0.0, -10.433]], "lowest_form": ["Nb 0.00 0.00 0.00", "Ni -1.64 -0.13 -1.80", "Ni 0.13 1.64 -1.80", "Ni -1.64 -0.13 1.80", "Ni 0.13 1.64 1.80", "Ni -1.64 -1.90 0.00", "Ni 1.90 1.64 0.00", "Ni 0.13 -1.90 -1.75", "Ni 1.90 -0.13 -1.75", "Ni 1.90 -0.13 1.75", "Ni 0.13 -1.90 1.75", "Ni 1.87 -1.87 0.00", "Ni -3.29 -0.11 0.00", "Ni 0.11 3.29 0.00", "Ni 0.14 -0.14 -3.49", "Ni 0.14 -0.14 3.49", "Ni 0.13 -3.62 0.00", "Ni 3.62 -0.13 0.00", "Ni -1.60 3.31 -1.73", "Ni -3.31 1.60 -1.73", "Ni -3.31 1.60 1.73", "Ni -1.60 3.31 1.73", "Ni -1.61 1.61 -3.49", "Ni -1.61 1.61 3.49", "Ni -3.34 -1.88 -1.75", "Ni -3.34 -1.88 1.75", "Ni 1.88 3.34 -1.75", "Ni 1.88 3.34 1.75", "Ni -1.60 -1.90 -3.49", "Ni -1.60 -1.90 3.49", "Ni 1.90 1.60 -3.49", "Ni 1.90 1.60 3.49", "Ni -1.60 -3.63 -1.74", "Ni -1.60 -3.63 1.74", "Ni 3.63 1.60 -1.74", "Ni 3.63 1.60 1.74", "Ni 1.88 -1.88 -3.47", "Ni 1.88 -1.88 3.47", "Ni 1.88 -3.62 -1.73", "Ni 3.62 -1.88 -1.73", "Ni 1.88 -3.62 1.73", "Ni 3.62 -1.88 1.73"], "highest_saddle": ["Nb 0.00 0.00 0.00", "Ni 0.09 1.66 -1.81", "Ni 0.09 1.66 1.81", "Ni -1.74 -1.77 0.00", "Ni 1.87 1.66 0.00", "Ni -1.65 -0.13 1.91", "Ni -1.65 -0.13 -1.91", "Ni 1.86 -0.11 -1.76", "Ni 1.86 -0.11 1.76", "Ni 0.09 -1.86 -1.76", "Ni 0.09 -1.86 1.76", "Ni 1.84 -1.85 0.00", "Ni -2.48 0.84 0.00", "Ni 0.06 3.31 0.00", "Ni 0.13 -0.12 -3.51", "Ni 0.13 -0.12 3.51", "Ni 0.08 -3.57 0.00", "Ni 3.60 -0.11 0.00", "Ni -1.64 3.33 -1.73", "Ni -1.64 3.33 1.73", "Ni 1.84 3.37 -1.74", "Ni 1.84 3.37 1.74", "Ni -1.64 1.65 3.52", "Ni -1.64 1.65 -3.52", "Ni -3.39 -1.83 -1.74", "Ni -3.39 -1.83 1.74", "Ni -3.42 1.65 -1.88", "Ni -3.42 1.65 1.88", "Ni 1.86 1.64 -3.48", "Ni 1.86 1.64 3.48", "Ni -1.65 -3.58 -1.72", "Ni -1.65 -3.58 1.72", "Ni -1.64 -1.89 -3.51", "Ni -1.64 -1.89 3.51", "Ni 3.60 1.63 1.73", "Ni 3.60 1.63 -1.73", "Ni 1.84 -1.86 -3.47", "Ni 1.84 -1.86 3.47", "Ni 1.83 -3.59 -1.73", "Ni 1.83 -3.59 1.73", "Ni 3.59 -1.85 -1.73", "Ni 3.59 -1.85 1.73"]}, "warnings_in_any_run_including_those_set_aside": {"cutoff_below_recommended": "The cutoff of 420 eV is below the recommended 500 eV.", "lost_moment": "An atom or the cell lost its initial magnetic moment."}, "run_times": ["a stretch of the search, which is many r²SCAN relaxations and elastic bands, in our DFT code (107 atoms): 6,073 s on 32 vCPUs (AMD EPYC).", "r²SCAN single point, at the higher cutoff and on the finer mesh, in our DFT code, 4 runs (107 atoms): 176 to 201 s each on 16 vCPUs (AMD EPYC).", "r²SCAN single point, at the higher cutoff and on the finer mesh, in our DFT code, 8 runs (107 atoms): 694 to 1,656 s each on 32 vCPUs (AMD EPYC, Intel Xeon).", "r²SCAN relaxation and single point of a cell without the pair, in our DFT code, 3 runs (107 to 108 atoms): 285 to 485 s each on 16 vCPUs (AMD EPYC).", "r²SCAN relaxation and single point of a cell without the pair, in our DFT code, 6 runs (107 to 108 atoms): 854 to 2,148 s each on 32 vCPUs (AMD EPYC, Intel Xeon)."]}